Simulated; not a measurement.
{"formula": "Rh2PtSb", "space_group": "Immm", "property": "plasma frequency and Fermi velocity", "method": {"name": "r²SCAN", "program": "The DFT code and BoltzTraP2 26.3.1", "known_error": "In our tests on 28 metals, its plasma frequencies missed the measured ones by 13% in the median and were mostly too high, most of all in the magnets Fe and FeSn, at 1.7 and 2.6 times the measured."}, "notes": ["BoltzTraP2 interpolated the bands from 1337 irreducible k-points. The sums over the Fermi surface are at 300 K, without spin–orbit coupling. The plasma frequency is Drude's, unscreened. All electrons are taken to have one mean free path λ, which isn't calculated. Correlations that make electrons heavier are left out."], "caution": "The crystal's structure or ground state is in some doubt; see the notes after the results.", "structure": {"cell": {"a": 4.009, "b": 4.2, "c": 7.438}, "sites": [["Rh", "4i", 0, 0, 0.2601], ["Pt", "2b", 0, 0.5, 0.5], ["Sb", "2d", 0.5, 0, 0.5]], "relaxed_in": "r²SCAN", "starting_structure": "a calculated one from the Alexandria database"}, "values": {"plasma_frequency_eV": 4.77, "rms_fermi_velocity_1e5_m_per_s": 3.53, "resistivity_times_mean_free_path_1e-16_ohm_m2": 9.4, "lowest_plasma_frequency_eV": 3.96, "highest_plasma_frequency_eV": 5.63, "resistivity_times_mean_free_path_along_best_axis_1e-16_ohm_m2": 7.62, "resistivity_times_mean_free_path_along_worst_axis_1e-16_ohm_m2": 11.3}, "ground_state": {"method": "r²SCAN", "program": "dft", "energy_above_hull_meV_per_atom": 89, "magnetic_order": "none"}, "notes_on_the_results": {"notes": ["The plasma frequency is 5.63 eV along c, 4.56 along a and 3.96 along b, with a root mean square of 4.77. On their own k-mesh, these sums have 1.09 states per eV and atom at the Fermi level.", "The resistivity times λ is 7.62 × 10⁻¹⁶ Ω m² along c, 10.1 along a and 11.3 along b, with a harmonic mean of 9.40.", "The remaining notes are on the crystal's structure and ground state.", "Another structure of this formula, one from Alexandria in space group P4/mmm, lies 75 meV per atom below the crystal."]}, "run_times": {"this_property": ["r²SCAN single point with band energies, 4 runs (4 atoms, 720 k-points): from 18 s (bands at 195 k-points) to 27 s (bands at 520 k-points) on 4 vCPUs (Intel Xeon), summing to 93 s.", "r²SCAN single point with band energies (4 atoms, 720 k-points, bands at 1,337 k-points): 11 s on 16 vCPUs (Intel Xeon).", "BoltzTraP2, band interpolation and Boltzmann transport, 3 runs (4 atoms, 4 bands): from 10 s (195 irreducible k-points) to 20 s (1,337 irreducible k-points) on 4 vCPUs (AMD EPYC), summing to 41 s.", "Together these used 12 vCPU-minutes."]}}